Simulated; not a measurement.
{"step": "NH* + O* → OH* + N*", "face": "RhAl(110)", "about": "Part of a network of reactions for the thermal atomic layer deposition of RhAl on itself. The slab was cut from the crystal at rev-vdW-DF2's lattice (a = 2.990 Å), and is 6.4 Å thick, with its lowest 50% of atoms held and Al and Rh outermost. In rev-vdW-DF2 it had the lowest surface energy of 8 endings of 5 low-index faces that aren't polar, each in its smallest cell, at chemical potentials midway between those of the film's equilibria with its two neighbouring solids. In rev-vdW-DF2's tests of this slab with Cl, CO and an adatom, a finer k-mesh than the energies' moved an energy of adsorption by up to 0.04 eV (2.3%), a wider cell (where the site was the same) by 0.009 eV (0.5%), and more held layers by 0.06 eV (3.7%), where the percentages are of those energies' mean size.", "method": "Plane-wave PAW DFT in our DFT code. rev-vdW-DF2 made the structures and vibrations, from starts that learned potentials proposed, and r²SCAN+rVV10, optB88-vdW and RPBE are single points on those structures. optB88-vdW is close kin to rev-vdW-DF2, so their agreement shows little, and RPBE has no dispersion, so it binds large fragments too weakly. A star marks what is adsorbed. Each fragment is alone in its cell on a clean face, where a film that grows is crowded and rough. Energies are electronic, with no zero-point energy unless they say so. The slab is Al32Rh32, with its lowest 32 atoms held, in a cell of 1.01 nm² by 22.5 Å, with a dipole correction. Its k-mesh is 2×2 shifted for structures and 3×3 for energies, which are extrapolated from a Gaussian smearing of 0.2 eV. Each energy had a search for lower electronic states. rev-vdW-DF2's also tested for a magnet, and the other methods have spin only where it found one. Wavenumbers are with the slab held still, so by the reduced mass the stretch of a bond to one of its atoms is too low, by up to about half where that atom is much the lighter. Reactants and products are each at their lowest found, and apart, from runs that aren't among those timed here. Atoms count as bonded within 1.22 times the sum of their covalent radii plus 0.1 Å, and hollows of different stacking aren't told apart.", "search": "The learned potential PET-MAD began 18 scans and 40 guesses with the bonds half made, and refined the lowest, which it also tried at 24 other places. Another learned potential climbed from 32 copies of the lowest tops. DFT tried 3 of the lowest paths, and a lower one may exist. Moves between sites and conformers are taken to be faster than the step. One calculator jumped between all these structures, which is the likely cause of any warning on its trajectory's energy.", "known_errors": ["Against 15 barriers of small molecules on Ru, Rh, Ir and NiAl, derived from measurements (three are those of functionals that match molecular beams, one of them RPBE), the mean absolute error was 0.41 eV (46% of the mean size) in rev-vdW-DF2, 0.50 (55%) in r²SCAN+rVV10, 0.35 (39%) in optB88-vdW and 0.16 (18%) in RPBE. On average rev-vdW-DF2 put the 7 from the gas 0.56 eV (77%) too low, the 5 splittings on the surface 0.29 eV (31%) too low and the 3 recombinations 0.28 eV (22%) too high. In rev-vdW-DF2, 29 differences between them of over 0.2 eV (0.87 on average) were 58% off, and 86% had the right sign. So rev-vdW-DF2 missed our pass mark (0.2 eV and 25%, with differences under 50% off and 85% right in sign). RPBE met it. Trends between faces are barely tested. No measured case had a halogen, a precursor or a large ligand, or was on Mo or a silicide.", "A random 162 steps were searched again on PET-MAD alone, about three times as hard and from another seed. In rev-vdW-DF2 its top was over 0.1 eV lower (about 14% of a typical barrier) in 24, and that much higher in 11. Only 10 of the lower ones were converged saddles that lead to the products, and those were at most 0.5 eV lower.", "As a test of the program alone, VASP made r²SCAN+rVV10 single points on the same structures for 1099 steps of smaller fragments without spin. Its barriers differed from our DFT code's by a mean 0.004 eV (0.6% of their mean size), and by at most 0.03."], "outcome": "The top is a saddle that was converged on DFT's forces, with a negative curvature along its mode. DFT relaxations from its two sides gave the structures before and after it. Those could stop at 0.05 eV/Å, so either may be a shelf and no true minimum.", "top_above_the_reactants_eV": {"rev-vdW-DF2": 2.03, "r²SCAN+rVV10": 2.3, "optB88-vdW": 2.13, "RPBE": 2.07, "range": "0.27 eV, 13% of their mean size (0.27 eV without RPBE)"}, "reaction_energy_eV": {"rev-vdW-DF2": 1.01, "r²SCAN+rVV10": 1.05, "optB88-vdW": 1.05, "RPBE": 1.09, "range": "0.08 eV, 8% of their mean size (0.04 eV without RPBE)", "signs": "agree"}, "rates": {"about": "By transition-state theory, at kT/h over the highest in free energy of the top and the two sides, with no tunnelling, diffusion or count of equivalent paths. Where two fragments meet, a constant is per site, and is to be multiplied by both coverages. The adsorbate's atoms vibrate harmonically on a rigid slab, with imaginary modes and those under 50 cm⁻¹ raised to that, which understates the entropy of what is loosely bound.", "°C": [200, 300, 400], "forward": {"rev-vdW-DF2_zero_point_change_to_the_top_eV": -0.12, "rev-vdW-DF2_prefactor_over_the_top_at_300_°C_per_s": "3.4e+12", "log10_rate_constant_per_s": {"rev-vdW-DF2": [-7.8, -4.2, -1.7], "r²SCAN+rVV10": [-10.7, -6.6, -3.7], "optB88-vdW": [-8.9, -5.1, -2.5], "RPBE": [-8.3, -4.6, -2.0], "range": [2.9, 2.4, 2.0], "range_without_RPBE": [2.9, 2.4, 2.0]}}, "backward": {"rev-vdW-DF2_zero_point_change_to_the_top_eV": -0.1, "rev-vdW-DF2_prefactor_over_the_top_at_300_°C_per_s": "2.0e+12", "log10_rate_constant_per_s": {"rev-vdW-DF2": [2.5, 4.2, 5.4], "r²SCAN+rVV10": [0.1, 2.2, 3.7], "optB88-vdW": [1.9, 3.7, 5.0], "RPBE": [3.0, 4.6, 5.7], "range": [2.9, 2.4, 2.0], "range_without_RPBE": [2.4, 2.0, 1.7]}}}, "in_rev-vdW-DF2": {"apart": {"NH*": "N to 2 Al and 1 Rh", "O*": "O to 2 Al and 1 Rh", "N*": "N to 2 Al and 2 Rh", "OH*": "O to 2 Al and 1 Rh"}, "along_the_path": {"before": {"eV_against_the_top_on_the_structures_mesh": -1.59, "parting_N1–H2_Å": 1.02, "forming_H2–O3_Å": 2.98, "bonded": "N to 1 Al and 2 Rh; O to 2 Al and 1 Rh"}, "top": {"eV_against_the_top_on_the_structures_mesh": 0.0, "parting_N1–H2_Å": 1.49, "forming_H2–O3_Å": 1.16, "bonded": "N to 1 Al and 2 Rh; O to 2 Al and 1 Rh"}, "after": {"eV_against_the_top_on_the_structures_mesh": -0.42, "parting_N1–H2_Å": 4.0, "forming_H2–O3_Å": 0.98, "bonded": "N to 1 Al and 2 Rh; O to 2 Al and 1 Rh"}}, "at_the_top": {"bonds_to_the_slab_Å": {"N1–Al(s)": [1.85], "N1–Rh(s)": [2.07, 2.07], "O3–Al(s)": [1.88, 2.04], "O3–Rh(s)": [2.24]}, "own_bonds_Å": {"H2–O3": 1.16}, "bader_charge_e": -2.2, "bader_charges_e": {"N1": -1.33, "H2": 0.55, "O3": -1.42}, "work_function_eV": {"clean": 5.05, "with_it": 5.12}, "d_band_centre_of_the_bonded_atoms_when_clean_eV": -1.61, "largest_move_of_a_slab_atom_Å": 0.45, "wavenumbers_cm-1": "1161i 282 335 377 444 452 669 1179 1497", "structure_Å": "N1 0.00 0.00 1.11; H2 0.61 -1.25 1.63; O3 1.10 -2.25 1.31; Al(s) -1.34 1.02 0.35; Rh(s) -0.34 -1.53 -0.25; Rh(s) 1.47 0.75 -0.15; Al(s) 0.69 -3.91 0.20; Al(s) 2.44 -1.70 0.11"}}, "run_times": ["a search for a fragment's poses with the learned potential PET-MAD (66 atoms): 79 s on 16 vCPUs (AMD EPYC).", "a search for a step's saddles with the learned potential PET-MAD (67 atoms): 343 s on 16 vCPUs (Intel Xeon).", "rev-vdW-DF2 search for a saddle and its ends in our DFT code, with the learned potential PET-MAD choosing the steps, 2 runs (67 atoms): 188 to 450 s each on 16 vCPUs (AMD EPYC, Intel Xeon).", "rev-vdW-DF2 relaxation of a slab in our DFT code (64 atoms): 21 s on 16 vCPUs (AMD EPYC).", "rev-vdW-DF2 single point on a slab in our DFT code, with a search for lower electronic states, 3 runs (64 to 67 atoms): 12 to 139 s each on 16 vCPUs (AMD EPYC).", "r²SCAN+rVV10 single point on a slab in our DFT code, with a search for lower electronic states, 2 runs (64 to 67 atoms): 55 to 264 s each on 16 vCPUs (AMD EPYC, Intel Xeon).", "optB88-vdW single point on a slab in our DFT code, with a search for lower electronic states, 2 runs (64 to 67 atoms): 19 to 23 s each on 16 vCPUs (AMD EPYC).", "RPBE single point on a slab in our DFT code, with a search for lower electronic states, 2 runs (64 to 67 atoms): 16 to 18 s each on 16 vCPUs (AMD EPYC).", "searches for saddles and their ends with a learned potential, and not DFT (67 atoms): 12 s on one shared H100.", "rev-vdW-DF2 force constants of an adsorbate by finite differences in our DFT code (67 atoms): 138 s on 16 vCPUs (AMD EPYC)."]}